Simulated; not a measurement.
{"material": "amorphous C₉₅H₅ at 3.254 g/cm³", "nominal_atomic_percent": {"C": 95.0, "H": 5.0}, "how_its_cells_were_made": "Learned potentials (NEPs) cooled 6 melts of about 104 atoms (starting temperature 4000 K) at 35 to 560 K/ps, at the stated density. Of several coolings of each, the amorphous one of lowest energy was annealed by the learned potential PET-MAD. The amorphous ones were 6 from NEP89. VASP, in r²SCAN+rVV10 without spin, then relaxed each glass's atoms at 0 K. Springs hindered gas molecules from forming while it was hot. The density is an input. So fast a quench leaves far more dangling bonds than a real film has, and the composition may really crystallise or unmix.", "cell": "Number 1 of 6. One cell's values scatter about the glass's.", "atoms_in_the_cell": {"C": 100, "H": 6}, "structure": {"method": "A learned potential's quench, last relaxed in r²SCAN+rVV10 by our DFT code.", "cubic_cell_side_angstrom": 8.509, "positions_angstrom": {"C": [[0.53, 2.11, 2.37], [5.94, 8.19, 3.57], [8.35, 8.43, 3.11], [2.09, 5.9, 1.52], [1.02, 6.75, 1.88], [7.61, 8.48, 8.16], [5.04, 5.98, 3.93], [8.46, 5.49, 7.62], [1.91, 4.09, 3.65], [4.77, 5.95, 2.38], [2.06, 3.34, 4.99], [4.34, 6.5, 7.98], [6.13, 8.17, 2.1], [0.15, 5.87, 4.76], [3.64, 1.13, 5.79], [4.72, 0.48, 0.0], [6.73, 1.8, 2.83], [5.98, 1.43, 5.14], [5.49, 1.1, 7.36], [4.08, 1.69, 2.07], [8.11, 1.42, 3.26], [0.66, 2.01, 7.18], [5.26, 7.48, 0.12], [5.44, 7.02, 1.53], [1.22, 1.13, 6.09], [6.05, 5.63, 1.66], [2.63, 2.84, 7.89], [5.27, 2.95, 0.23], [7.51, 7.74, 2.16], [4.44, 1.53, 3.41], [2.42, 0.26, 6.11], [2.78, 1.72, 1.63], [3.5, 1.43, 4.36], [1.3, 3.35, 7.34], [2.79, 8.05, 7.33], [7.45, 5.51, 2.33], [7.32, 1.15, 0.61], [5.8, 1.14, 3.77], [7.32, 1.89, 5.54], [5.02, 7.67, 5.82], [7.89, 4.09, 2.14], [3.61, 2.46, 6.74], [5.07, 0.64, 6.02], [6.36, 7.05, 6.35], [5.04, 5.19, 8.03], [0.56, 8.43, 8.19], [5.01, 2.49, 7.32], [7.31, 7.52, 3.65], [4.84, 7.42, 4.2], [1.95, 4.81, 0.66], [3.77, 5.44, 4.64], [0.97, 1.33, 8.49], [5.06, 1.62, 1.04], [7.7, 2.16, 6.93], [0.01, 2.03, 0.95], [6.34, 5.34, 4.46], [5.84, 3.39, 6.54], [1.31, 1.94, 4.88], [1.11, 7.74, 2.83], [6.28, 1.08, 1.59], [3.29, 0.44, 8.31], [2.12, 5.45, 6.5], [6.95, 1.2, 7.71], [0.67, 4.33, 8.41], [0.74, 6.83, 5.53], [2.43, 1.56, 0.21], [4.15, 4.46, 5.59], [0.09, 4.54, 5.44], [3.45, 7.53, 3.22], [5.24, 4.72, 6.54], [8.36, 2.13, 4.55], [3.85, 7.08, 6.68], [4.37, 4.12, 0.3], [2.04, 7.56, 5.17], [6.62, 3.32, 2.77], [7.1, 3.53, 7.2], [3.02, 3.96, 0.29], [8.09, 6.56, 1.46], [7.64, 4.78, 6.56], [2.85, 5.05, 3.54], [8.1, 3.55, 0.77], [1.0, 6.34, 6.94], [2.16, 1.18, 3.88], [6.19, 2.87, 5.24], [3.22, 6.04, 2.5], [7.53, 6.05, 3.8], [2.18, 8.08, 3.77], [1.42, 7.52, 7.72], [0.52, 3.66, 3.04], [6.34, 5.15, 0.29], [2.99, 6.36, 5.64], [1.83, 1.62, 2.56], [6.67, 3.82, 4.17], [6.68, 7.32, 7.92], [6.75, 3.72, 0.11], [8.2, 3.59, 4.34], [3.41, 3.38, 5.64], [6.4, 5.56, 5.99], [1.4, 4.17, 6.05], [7.47, 6.16, 0.02]], "H": [[3.47, 6.44, 0.11], [2.75, 5.16, 7.31], [5.71, 3.59, 2.26], [0.41, 0.43, 5.9], [7.17, 7.54, 5.82], [3.72, 8.12, 2.36]]}}, "density": {"method": "It's an input.", "g_per_cm3": 3.25}, "pressure": {"method": "The static pressure at that density, in r²SCAN+rVV10 by our DFT code.", "known_error": "It was within 1.5 GPa of VASP's in 19 films. It depends on the quench, and isn't a prediction of a deposited film's stress.", "caution": "Some of these results are doubtful; see the notes after them.", "gpa": 27.4, "notes_on_the_results": {"caution": ["At this density the quenched network is strongly compressed, so the values below aren't those of a film that is free of stress."]}}, "thermal_conductivity": {"method": "Calculated by the harmonic theory of Allen and Feldman, in r²SCAN+rVV10 without spin, by our plane-wave PAW DFT code. That relaxed the cell's atoms again at its volume, to 0.003 eV/Å, and found its force constants by perturbation theory, at 500 eV and the k-point (¼, ¼, ¼). They were interpolated to 4×4×4 wavevectors. The long-ranged forces of the Born charges are left out in this cell, where the filled and empty levels at that k-point, which may be a defect's, lie within 0.5 eV, and the levels there are smeared by 0.05 eV. A mode's diffusivity sums its couplings to the others by the heat flux, and we gave that sum's delta function a Gaussian's standard deviation of 3.2 meV, which is four spacings of the lower half of the modes. The modes have Bose–Einstein statistics, and the structure is frozen at every temperature. Anharmonicity, the long free paths of sound waves, any electrons' heat and a film's interfaces are left out.", "known_error": "It failed its check, and can read far too low. For 17 films of silicon nitride, silicon and carbon at room temperature, it gave a median 0.7 of the measured value, and 0.4 to 1.0 for eight in ten. It told them apart no better than one constant does. Hydrogenated silicon came out at a third of the measured value, and a bulk diamond-like carbon at under a tenth. Three carbon films read 0.8 to 1.5 at room temperature, and 0.4 to 0.9 at 100 K.", "cautions": ["Some of these results are doubtful; see the notes after them."], "at_300_k_w_per_m_k": 2.37, "along_x_y_and_z_at_300_k_w_per_m_k": [2.65, 2.19, 2.28], "by_temperature_w_per_m_k": {"100 K": 0.448, "150 K": 0.919, "200 K": 1.43, "250 K": 1.93, "300 K": 2.37, "400 K": 3.07, "500 K": 3.56, "600 K": 3.89}, "notes_on_the_results": {"cautions": ["In this cell, halving or doubling the Gaussian changes the value at 300 K by 18%.", "In this cell, halving or doubling the Gaussian changes the value at 100 K by 55%."]}}, "run_times": ["r²SCAN+rVV10 relaxation, perturbation theory and Allen–Feldman sums in our DFT code (106 atoms): 274 s on 16 vCPUs (AMD EPYC)."]}